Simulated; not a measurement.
{"series": "Loss of X from HfF3X as a radical, in the gas", "what_changes": "the ligand X", "about": "These values are gathered from the members' own records, and the series may have further members that aren't given here. A pair of members is compared in the methods that have both. The methods disagree on it if two put it in opposite orders, each by more than any stated margin, and it's otherwise too close to tell if one is within that margin. Signs are counted likewise. A percentage is null where the mean size is within the margin. Agreement between methods doesn't show that they're right.", "quantities": [{"quantity": "the reaction's enthalpy at 298 K, in kJ/mol", "methods_and_checks": ["Single points, in Gaussian bases, on PBE0-D3(BJ) structures, with shared vibrational and spin–orbit terms. CCSD(T) is in a triple-zeta basis, with MP2's correction to quadruple zeta. A member may never have been made. The check that follows covers only the members that are marked as within it. On 30 measured transition metals' bond enthalpies (nearly all to F, Cl or methyl, and none of them to Zr or Hf), ωB97M-V is off by a mean of 18 kJ/mol (4.8%), and passes the marks that were set beforehand."], "members": [{"member": "HfF4 (X = F)", "ωB97M-V": 665.3, "PBE0-D3(BJ)": 648.9, "r²SCAN-D4": 662.4, "ωB97M(2)": 660.6, "CCSD(T)": 674.3}, {"member": "HfF3Cl (X = Cl)", "ωB97M-V": 512.7, "PBE0-D3(BJ)": 503.6, "r²SCAN-D4": 510.6, "ωB97M(2)": 507.7, "CCSD(T)": 509.7}, {"member": "HfF3(OH) (X = OH, hydroxo)", "ωB97M-V": 555.3, "PBE0-D3(BJ)": 537.9, "r²SCAN-D4": 541.6, "ωB97M(2)": 554.2, "CCSD(T)": 563.0}], "agreement": {"margin": 4.0, "all methods": {"on_each_member's_sign": {"agree": 3, "disagree": 0}, "on_each_pair's_order": {"agree": 3, "disagree": 0}}, "PBE0-D3(BJ) against ωB97M-V": {"on_each_member's_sign": {"agree": 3, "disagree": 0}, "on_each_pair's_order": {"agree": 3, "disagree": 0}, "mean_difference": -14.3, "mean_absolute_difference_as_percent_of_the_mean_size": 2.5, "mean_absolute_difference_in_changes_between_members_as_percent_of_their_mean_size": 5.4}, "r²SCAN-D4 against ωB97M-V": {"on_each_member's_sign": {"agree": 3, "disagree": 0}, "on_each_pair's_order": {"agree": 3, "disagree": 0}, "mean_difference": -6.23, "mean_absolute_difference_as_percent_of_the_mean_size": 1.1, "mean_absolute_difference_in_changes_between_members_as_percent_of_their_mean_size": 7.6}, "ωB97M(2) against ωB97M-V": {"on_each_member's_sign": {"agree": 3, "disagree": 0}, "on_each_pair's_order": {"agree": 3, "disagree": 0}, "mean_difference": -3.6, "mean_absolute_difference_as_percent_of_the_mean_size": 0.6, "mean_absolute_difference_in_changes_between_members_as_percent_of_their_mean_size": 2.6}, "CCSD(T) against ωB97M-V": {"on_each_member's_sign": {"agree": 3, "disagree": 0}, "on_each_pair's_order": {"agree": 3, "disagree": 0}, "mean_difference": 4.57, "mean_absolute_difference_as_percent_of_the_mean_size": 1.1, "mean_absolute_difference_in_changes_between_members_as_percent_of_their_mean_size": 7.9}}}, {"quantity": "the length of the bond that breaks, in Å", "methods_and_checks": ["Relaxed in PBE0-D3(BJ), in the DFT code. On 33 measured gas-phase bond lengths, PBE0-D3(BJ) is off by a mean of 0.009 Å (0.5%), and passes the marks that were set beforehand."], "members": [{"member": "HfF4 (X = F)", "PBE0-D3(BJ)": 1.887}, {"member": "HfF3Cl (X = Cl)", "PBE0-D3(BJ)": 2.324}, {"member": "HfF3(OH) (X = OH, hydroxo)", "PBE0-D3(BJ)": 1.889}]}]}